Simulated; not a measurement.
{"formula": "Cs3HoNb2O8", "space_group": "P-3m1", "property": "band gap", "method": {"name": "HSE06, without phonons or spin–orbit coupling", "program": "our DFT code"}, "notes": ["HSE06's band edges were sought on its k-mesh, at points where the ground state's bands lie at or near their edges, and where its own levels pointed to a narrower gap. So a place that symmetry doesn't fix is usually taken from those bands, and is only rough.", "Real 4f levels can lie within the gap, and absorb light below it.", "Coordinates of k are in the reciprocal axes of the conventional cell.", "The remaining notes are on the crystal's structure and ground state.", "Ho is calculated as trivalent, with its 4f electrons held in the core, so their moment and levels are left out. Its PAW file is pslibrary's, regenerated with an added f projector that was set by agreement with VASP."], "values": {"band_gap_eV": 6.0, "gap_type": "indirect", "valence_top_at": "M", "conduction_bottom_at": "Γ", "least_direct_gap_eV": 6.13, "least_direct_gap_at": "near k = (0.03, 0.03, 0.1)"}, "structure": {"cell": {"a": 6.285, "c": 8.364}, "sites": [["Cs", "1a", 0, 0, 0], ["Cs", "2d", "1/3", "2/3", 0.2816], ["Ho", "1b", 0, 0, 0.5], ["Nb", "2d", "1/3", "2/3", 0.7264], ["O", "2d", "1/3", "2/3", 0.9409], ["O", "6i", 0.1701, 0.8299, 0.6553]], "relaxed_in": "r²SCAN", "starting_structure": "a calculated one from the Alexandria database"}, "ground_state": {"method": "r²SCAN", "program": "our DFT code", "energy_above_hull_meV_per_atom": 4, "band_gap_eV": 4.97, "magnetic_order_without_4f_moments": "none"}, "notes_on_the_results": {"on_the_method": {"known_error": "In our tests on 35 oxides of early transition metals to which it gave over 4 eV, HSE06's gap was always wider than the measured one, mostly an edge of absorption, by 1.0 eV on average."}}, "run_times": {"this_property": ["Our DFT code, HSE06 single point with band energies (14 atoms, 18 k-points, bands at 4 k-points): 23 s on 16 vCPUs (AMD EPYC)."]}}